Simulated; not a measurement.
{"material": "amorphous SiO₂/largely crystalline HfO₂ with an oxide layer of Ag, at 10.9×10¹⁴ cations/cm²", "family": "thinner and thicker dipole layers between amorphous silica and largely crystalline hafnia", "design": {"dopant": "Ag", "codopant": null, "share": 50, "cations": 12}, "added_cations_1e14_per_cm2": {"Ag": 10.88}, "method": "Learned potentials made this structure. NEP89 quenched the two films, and PET-MAD relaxed them, and then, with every mass set to 25 u, melted the middle of the stack at 5000 K, held it at 3200 K for 4.5 ps, cooled it to 1400 K in 9 ps and then to 100 K, and relaxed it. r²SCAN at 500 eV (PAW, Γ point, dipole correction) then relaxed it for up to 12 steps, towards 0.12 eV/Å. Atoms tagged 0 stayed where the potentials put them, and those tagged 2 moved as one body. The undoped stacks' and crystalline oxides' values were calculated beforehand in the DFT code, with the same PAW files. A threshold shift is the vacuum step of a blank, which is the same stack with a layer of HfO₂, less this stack's. The blank's layer has as many cations as this one. What HSE06 adds to the blank is taken from a blank with eight. No cell was tested for whether bonds still join the silica to the hafnia.", "check_against_measurements": "At this dose the method failed its check. With La, Al and Y, mean shifts from the blank were 0.37 V off, where predicting no shift gives 0.29, though the three came out in the measured order. From the stack with no layer, which wasn't the check's zero, they were 0.20 V off. The measured values were interpolated or scaled from other doses, and the other elements and quantities are unchecked at this one. No measured shift was compared for Ag.", "limits": "There is no silicon channel, gate metal or fixed charge, and the layer was put at the interface by hand. The potentials have no explicit long-range electrostatics. PET-MAD's energies favour large dipoles more than r²SCAN's do, so it probably exaggerates differences between layers. The slab's free faces can set its gap. The melt's height is fixed by an assumed volume for each oxide, which the added thickness mostly repeats.", "note": "This is one small glass. Its step scatters from glass to glass by 0.6 to 1.2 V, depending on the layer, so only the mean of many is a prediction. A state's shares are as the DFT code divides it among the atoms, and another division would give other shares.", "zero_of_the_shifts": "The blank only adds HfO₂ to HfO₂, which should shift nothing, yet its vacuum step lies 0.41 ± 0.05 V from that of the stack with no layer, for an unknown cause. So the zero of these shifts is unsure by about that much, and those from the blank were mostly more negative than the measured ones.", "threshold_shift_of_all_cells_V": {"mean": -1.134, "standard_error": 0.082, "cells": 111, "mean_from_the_stack_with_no_layer": -0.73}, "r2SCAN": {"vacuum_step_hafnia_less_silica_eV": -0.012, "slab_gap_eV": 1.55, "highest_filled_state_shares": {"O": 0.42, "Si": 0.01, "Hf": 0.02, "Ag": 0.55}, "lowest_empty_state_shares": {"O": 0.36, "Si": 0.03, "Hf": 0.02, "Ag": 0.59}, "threshold_shift_V": -2.266, "largest_force_left_eV_per_angstrom": 0.059, "dopants": {"Ag": {"effective_coordination_number": 2.71, "oxygen_bond_angstrom": 2.229, "share_of_its_oxygens_on_Si": 0.72, "share_of_its_oxygens_on_Hf": 0.4}}, "Si_O_Si_bridges": 41, "oxygens_on_one_Si": 14, "O_O_bonds": 0}, "structure_from_the_learned_potentials": {"cell_angstrom": [10.5, 10.5, 30.0], "elements": "O O O Si O O Si O O Si Si Si O O Si Si O Si O Si O Si Si Si O O Si O Si O O O Si Si O O Si O O Si O O Si O O O O O O O O O O Si O Si Si O O Si O O O O O O O O Si O O O O Hf Hf O O O O O O O O Hf Hf O O Hf O O O Hf O O O O Hf Hf O O O O Hf O Hf O O O Hf O Hf Hf O O O O O Hf Hf Hf O O O Hf Hf O O Hf O Hf O O O Hf O Hf O O O O Hf O Hf O O Ag Ag Ag Ag Ag Ag O Ag Ag O O O Ag Ag O Ag Ag", "tags": "011011110011110001000010000011011101011110111101000011001110011110001010212112212221211212111111112222111222212212111221122122111222221121122211111111111111111111", "positions_angstrom": [[9.99, 1.163, 5.594], [2.118, 10.157, 15.898], [3.821, 7.963, 16.37], [6.334, 0.602, 7.384], [10.427, 8.391, 9.534], [7.973, 4.548, 13.792], [8.958, 3.315, 13.993], [0.566, 9.1, 12.041], [8.33, 4.993, 8.087], [7.31, 4.896, 9.351], [1.447, 2.514, 8.69], [4.435, 8.941, 10.047], [5.645, 9.717, 10.829], [1.312, 1.851, 10.213], [10.016, 8.405, 7.975], [2.273, 7.023, 7.204], [2.165, 5.665, 6.306], [7.851, 7.34, 11.241], [5.89, 4.426, 8.67], [10.462, 2.546, 6.384], [2.137, 4.033, 8.376], [7.879, 7.685, 6.161], [3.358, 3.706, 11.828], [8.198, 4.75, 6.47], [9.816, 9.944, 7.474], [5.176, 10.099, 6.832], [4.969, 8.501, 7.054], [7.59, 0.715, 6.366], [7.71, 2.483, 11.414], [7.229, 6.27, 10.171], [8.616, 7.689, 7.599], [3.672, 2.267, 11.011], [1.554, 3.487, 14.19], [0.227, 7.905, 11.052], [2.608, 6.528, 8.729], [7.919, 3.684, 10.301], [9.007, 10.452, 6.149], [1.872, 3.593, 12.546], [3.298, 4.973, 10.779], [7.139, 10.149, 10.293], [1.649, 1.863, 14.508], [3.49, 7.952, 6.61], [5.133, 7.45, 17.124], [9.43, 6.971, 11.509], [7.991, 8.816, 10.561], [6.05, 8.814, 17.076], [8.546, 9.016, 5.397], [10.473, 3.905, 14.194], [6.987, 0.029, 8.749], [0.841, 7.789, 7.254], [8.214, 6.169, 5.627], [1.482, 3.083, 6.023], [3.824, 7.65, 10.817], [2.035, 1.314, 16.003], [6.249, 7.796, 6.316], [5.566, 3.624, 7.272], [2.816, 6.441, 10.326], [6.972, 7.318, 12.557], [2.794, 1.579, 8.414], [2.477, 4.132, 6.791], [10.492, 2.224, 7.966], [9.016, 2.571, 12.467], [7.943, 0.911, 10.903], [3.296, 10.15, 10.071], [4.376, 4.037, 12.984], [5.664, 2.043, 7.584], [4.088, 3.887, 6.643], [4.992, 8.235, 8.643], [2.899, 1.229, 10.028], [6.736, 4.058, 6.223], [1.387, 6.744, 11.047], [9.41, 3.754, 6.04], [3.45, 0.382, 22.589], [8.583, 0.477, 20.496], [2.038, 5.639, 23.074], [10.036, 5.64, 20.811], [2.238, 9.03, 20.95], [8.659, 2.14, 24.553], [8.661, 9.136, 24.554], [2.296, 5.675, 20.981], [0.923, 0.389, 22.788], [6.174, 3.89, 22.789], [0.601, 9.14, 24.6], [6.288, 5.578, 19.186], [9.955, 0.388, 24.181], [5.012, 4.043, 18.722], [2.372, 4.0, 18.998], [2.039, 9.139, 23.074], [10.324, 7.307, 18.911], [8.66, 5.64, 24.556], [4.741, 1.978, 20.428], [8.885, 3.867, 20.41], [7.631, 2.227, 20.992], [5.878, 6.034, 16.954], [2.313, 7.325, 19.002], [2.258, 2.156, 20.86], [3.696, 7.322, 20.514], [6.244, 9.146, 19.204], [8.702, 7.383, 22.596], [3.409, 9.137, 24.547], [8.703, 0.384, 22.598], [0.6, 2.14, 24.602], [1.106, 8.959, 19.326], [4.785, 9.123, 20.679], [0.989, 5.652, 19.429], [6.175, 0.391, 22.788], [3.449, 3.886, 22.59], [0.921, 3.889, 22.786], [4.702, 7.389, 24.175], [7.536, 5.591, 20.908], [7.29, 9.14, 23.081], [2.037, 2.14, 23.073], [7.504, 9.133, 20.952], [5.848, 2.139, 24.602], [4.927, 7.328, 18.785], [4.853, 5.622, 20.693], [9.955, 9.352, 20.342], [4.702, 0.388, 24.174], [9.955, 3.888, 24.18], [1.133, 2.327, 19.041], [1.923, 0.289, 19.027], [0.924, 7.388, 22.788], [6.176, 7.39, 22.79], [3.819, 3.776, 20.438], [4.702, 3.889, 24.175], [5.849, 5.638, 24.603], [5.273, 10.325, 14.905], [4.173, 10.009, 16.533], [4.556, 10.36, 18.51], [7.289, 2.14, 23.08], [3.407, 2.137, 24.544], [3.409, 5.64, 24.545], [0.602, 5.638, 24.6], [9.954, 7.388, 24.18], [10.387, 4.01, 18.905], [8.876, 7.396, 20.438], [3.451, 7.385, 22.589], [7.75, 4.208, 18.79], [9.975, 1.868, 20.074], [8.7, 3.887, 22.598], [7.29, 5.64, 23.082], [5.849, 9.141, 24.602], [3.597, 0.375, 20.381], [7.423, 0.255, 18.869], [1.014, 1.91, 17.087], [6.134, 8.741, 13.822], [4.713, 3.088, 14.951], [5.635, 1.106, 13.293], [10.332, 4.853, 11.895], [1.398, 9.496, 13.963], [8.318, 3.264, 17.005], [8.654, 2.256, 15.171], [10.385, 0.716, 11.987], [6.105, 2.068, 18.429], [6.288, 2.567, 12.041], [7.446, 7.404, 19.046], [3.611, 1.572, 16.4], [5.756, 5.574, 12.774], [6.901, 5.231, 15.369], [2.432, 4.335, 15.171], [3.584, 4.428, 16.989], [6.926, 1.072, 15.78]]}, "structure_after_r2SCAN": {"cell_angstrom": [10.5, 10.5, 30.0], "elements": "O O O Si O O Si O O Si Si Si O O Si Si O Si O Si O Si Si Si O O Si O Si O O O Si Si O O Si O O Si O O Si O O O O O O O O O O Si O Si Si O O Si O O O O O O O O Si O O O O Hf Hf O O O O O O O O Hf Hf O O Hf O O O Hf O O O O Hf Hf O O O O Hf O Hf O O O Hf O Hf Hf O O O O O Hf Hf Hf O O O Hf Hf O O Hf O Hf O O O Hf O Hf O O O O Hf O Hf O O Ag Ag Ag Ag Ag Ag O Ag Ag O O O Ag Ag O Ag Ag", "tags": "011011110011110001000010000011011101011110111101000011001110011110001010212112212221211212111111112222111222212212111221122122111222221121122211111111111111111111", "positions_angstrom": [[9.99, 1.163, 5.594], [1.822, 10.136, 15.83], [3.465, 7.922, 16.186], [6.334, 0.602, 7.384], [10.399, 8.359, 9.528], [7.816, 4.536, 13.805], [8.837, 3.332, 13.984], [0.492, 9.083, 12.005], [8.33, 4.993, 8.087], [7.31, 4.896, 9.351], [1.444, 2.511, 8.691], [4.418, 8.932, 10.046], [5.625, 9.721, 10.813], [1.286, 1.818, 10.192], [10.016, 8.405, 7.975], [2.273, 7.023, 7.204], [2.165, 5.665, 6.306], [7.805, 7.333, 11.25], [5.89, 4.426, 8.67], [10.462, 2.546, 6.384], [2.137, 4.033, 8.376], [7.879, 7.685, 6.161], [3.309, 3.695, 11.815], [8.198, 4.75, 6.47], [9.816, 9.944, 7.474], [5.176, 10.099, 6.832], [4.969, 8.501, 7.054], [7.59, 0.715, 6.366], [7.663, 2.466, 11.383], [7.199, 6.263, 10.168], [8.616, 7.689, 7.599], [3.629, 2.258, 10.995], [1.411, 3.492, 14.095], [0.178, 7.865, 11.045], [2.608, 6.528, 8.729], [7.925, 3.678, 10.282], [9.007, 10.452, 6.149], [1.79, 3.588, 12.463], [3.283, 4.966, 10.764], [7.126, 10.139, 10.291], [1.441, 1.868, 14.402], [3.49, 7.952, 6.61], [4.73, 7.376, 17.007], [9.382, 6.938, 11.503], [7.963, 8.796, 10.546], [5.669, 8.732, 16.989], [8.546, 9.016, 5.397], [10.346, 3.959, 14.106], [6.987, 0.029, 8.749], [0.841, 7.789, 7.254], [8.214, 6.169, 5.627], [1.482, 3.083, 6.023], [3.798, 7.646, 10.814], [1.761, 1.294, 15.91], [6.249, 7.796, 6.316], [5.566, 3.624, 7.272], [2.792, 6.434, 10.33], [6.904, 7.341, 12.548], [2.786, 1.578, 8.401], [2.477, 4.132, 6.791], [10.492, 2.224, 7.966], [8.923, 2.58, 12.465], [7.937, 0.895, 10.9], [3.275, 10.138, 10.048], [4.312, 3.986, 12.99], [5.664, 2.043, 7.584], [4.088, 3.887, 6.643], [4.992, 8.235, 8.643], [2.874, 1.214, 10.014], [6.736, 4.058, 6.223], [1.351, 6.72, 11.032], [9.41, 3.754, 6.04], [2.976, 0.295, 22.487], [8.126, 0.397, 20.397], [1.563, 5.551, 22.972], [9.574, 5.547, 20.71], [1.758, 8.942, 20.841], [8.184, 2.053, 24.451], [8.186, 9.049, 24.452], [1.823, 5.593, 20.876], [0.448, 0.302, 22.686], [5.699, 3.803, 22.687], [0.126, 9.052, 24.498], [5.829, 5.512, 19.106], [9.48, 0.301, 24.079], [4.581, 3.955, 18.654], [1.915, 3.923, 18.904], [1.564, 9.051, 22.972], [9.847, 7.225, 18.832], [8.185, 5.553, 24.454], [4.254, 1.89, 20.324], [8.416, 3.774, 20.309], [7.17, 2.144, 20.884], [5.5, 5.969, 16.854], [1.839, 7.247, 18.89], [1.777, 2.077, 20.754], [3.218, 7.242, 20.407], [5.796, 9.064, 19.125], [8.227, 7.296, 22.494], [2.934, 9.049, 24.445], [8.228, 0.297, 22.495], [0.126, 2.052, 24.499], [0.633, 8.883, 19.218], [4.312, 9.032, 20.579], [0.519, 5.571, 19.328], [5.7, 0.304, 22.686], [2.975, 3.799, 22.488], [0.447, 3.801, 22.684], [4.228, 7.301, 24.073], [7.071, 5.496, 20.807], [6.816, 9.053, 22.979], [1.562, 2.053, 22.971], [7.034, 9.054, 20.852], [5.374, 2.052, 24.5], [4.46, 7.25, 18.655], [4.381, 5.554, 20.592], [9.486, 9.268, 20.244], [4.227, 0.301, 24.072], [9.48, 3.801, 24.078], [0.693, 2.248, 18.937], [1.458, 0.209, 18.922], [0.449, 7.301, 22.685], [5.701, 7.303, 22.688], [3.351, 3.695, 20.348], [4.228, 3.801, 24.072], [5.374, 5.551, 24.5], [5.08, 10.333, 14.828], [3.89, 9.969, 16.413], [4.125, 10.276, 18.408], [6.814, 2.053, 22.978], [2.933, 2.05, 24.442], [2.934, 5.553, 24.443], [0.127, 5.55, 24.498], [9.48, 7.301, 24.078], [9.924, 3.924, 18.79], [8.418, 7.315, 20.344], [2.977, 7.297, 22.487], [7.299, 4.147, 18.682], [9.502, 1.772, 19.916], [8.225, 3.8, 22.495], [6.815, 5.552, 22.98], [5.374, 9.054, 24.5], [3.132, 0.286, 20.277], [6.978, 0.162, 18.763], [0.715, 1.907, 16.956], [6.039, 8.773, 13.792], [4.636, 3.07, 15.013], [5.484, 1.144, 13.224], [10.249, 4.766, 11.75], [1.194, 9.356, 13.968], [8.093, 3.218, 16.972], [8.567, 2.238, 15.136], [10.338, 0.722, 12.1], [5.704, 1.999, 18.257], [6.198, 2.533, 11.906], [6.986, 7.324, 18.964], [3.334, 1.518, 16.3], [5.679, 5.566, 12.771], [6.667, 5.192, 15.362], [2.303, 4.352, 15.048], [3.257, 4.339, 16.922], [6.745, 1.11, 15.69]]}, "run_times": ["melt and quench of 2 cells with the learned potential PET-MAD, 64 runs (162 atoms): 2,714 to 6,648 s each on 4 vCPUs (AMD EPYC, Intel Xeon).", "r²SCAN relaxation, 126 runs (162 atoms): 126 to 1,139 s each on 16 vCPUs (AMD EPYC, Intel Xeon).", "HSE06 single point, 3 runs (162 atoms): 479 to 527 s each on 16 vCPUs (AMD EPYC)."]}